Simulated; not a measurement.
{"formula": "Sc4PdSnO", "space_group": "Cmcm", "property": "Bader charges", "method": {"name": "r²SCAN, with Bader's analysis of the density", "program": "our DFT code", "known_error": "In our tests on over 100 crystals, our DFT code's and VASP's mean charges of an element differed by 0.01 e in the median, and by about 0.3 e at most, in perchlorates, where our DFT code's match a calculation with all the electrons."}, "notes": ["Sites are numbered by element in the order of the structure's list, and are given only where an element's atoms differ by 0.05 e or more.", "A Bader charge is not an oxidation state: in a salt it's usually smaller, and in an alloy it also counts how the atoms share the space.", "Our own script averages the atoms' charges, and gives any maximum of the density on a bond between two like atoms of a non-metal or metalloid to those atoms.", "Electrons between the atoms, as in an electride, count as an atom's unless the density has a maximum there.", "The values leave out spin–orbit coupling."], "structure": {"cell": {"a": 6.102, "b": 14.399, "c": 6.099}, "sites": [["Sc", "4c", 0, 0.0625, 0.25], ["Sc", "4c", 0, 0.4107, 0.25], ["Sc", "8d", 0.25, 0.25, 0], ["Pd", "4c", 0, 0.8813, 0.25], ["Sn", "4c", 0, 0.6092, 0.25], ["O", "4c", 0, 0.2556, 0.25]], "relaxed_in": "r²SCAN", "starting_structure": "a calculated one from the Alexandria database"}, "values": {"mean_charges_e": {"Sc": 1.51, "Pd": -2.42, "Sn": -2.11, "O": -1.52}, "charges_of_unlike_sites_e": {"Sc1": 1.48, "Sc2": 1.55, "Sc3": 1.51}, "mean_basin_volumes_Å3": {"Sc": 12.1, "Pd": 35.0, "Sn": 38.3, "O": 12.2}}, "ground_state": {"method": "r²SCAN", "program": "our DFT code", "energy_above_hull_meV_per_atom": 109, "magnetic_order": "none"}, "run_times": {"this_property": ["Our DFT code, r²SCAN single point with Bader charges (14 atoms, 320 k-points): 24 s on 16 vCPUs (Intel Xeon)."]}}